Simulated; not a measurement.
{"material": "amorphous Ge₁₉Se₅₅Te₂₆", "family": "infrared chalcogenide glasses", "design": {"base": "Se", "second": "Ge", "second_percent": 19, "third": "Te", "third_percent": 26, "fourth": null, "fourth_percent": 0}, "nominal_atomic_percent": {"Ge": 19.0, "Se": 55.0, "Te": 26.0}, "method": "One cell of this glass, which learned potentials quenched from the melt and DFT then relaxed. One cell's values scatter about the glass's. The melts were cooled under a load, which was chosen to bring six trial glasses near their measured densities. So fast a quench leaves more disorder than a real glass has, and the composition may really crystallise or unmix. VASP then calculated the cells in r²SCAN+rVV10 at one k-point, without spin. A cell counts as relaxed if no force is over 0.15 eV/Å. A learned potential proposes how the ions follow a strain or a field, and directions in which it slides are pinned. That can leave one cell's modulus a fifth too high. The moduli are Voigt's averages, an upper bound. Neighbours are counted within 0.4 Å of the sum of their covalent radii but not across four-membered rings, and their means are over the atoms. The mean bond length averages each kind of bond's median. The formation energy is from the elements' crystals and molecules, whose runs had their own cutoff and k-meshes, with no correction. The electrons' responses are plain r²SCAN's. The spectrum is of independent electrons on a finer mesh, with the empty bands raised by HSE06's shift. Tauc's line is fitted where α is 100,000 to 400,000 per cm. The index is at 1550 nm, from that spectrum alone. The index leaves out the defects' absorption, below the Tauc gap or under 0.25 eV in r²SCAN. A nearly gapless cell's index can be a fifth from the others'.", "check_against_measurements": {"summary": "Against measurements on chalcogenide films and glasses, this method's mean error, and its root-mean-square error in a change, were: density 3% low and 4% (32 cases, and 1 with no value); Young's modulus 14% low and 20% (32 cases); index 7% high and 11% (18 cases); dielectric constant κ 4% high and 24% (8 cases, and 2 with no value); Tauc gap 22% low and 29% (27 cases). Over amorphous materials of all sorts, they were 1% high and 2% for 50 bond lengths, and 1% high and 13% for 53 coordination numbers. Between like materials the Tauc gap did no better than predicting no change. There were too few cases to judge dielectric constant κ. No formation energy or thermal conductivity was compared.", "properties": {"density": {"bar": "met", "least_change_taken_as_resolved": "10%"}, "Young's modulus": {"bar": "missed, with an error in a change of 20%, against a bar of 13% and 44% for predicting no change", "least_change_taken_as_resolved": "22%"}, "refractive index": {"bar": "missed, with an error in a change of 11%, against a bar of 3.5% and 22% for predicting no change", "least_change_taken_as_resolved": "13%"}, "mean bond length": {"bar": "missed, with an error in a change of 2.7% among films, against a bar of 2% and 22% for predicting no change", "least_change_taken_as_resolved": "4%"}, "mean coordination number": {"bar": "missed, with an error in a change of 13% (15% among films), against a bar of 10% and 69% for predicting no change", "least_change_taken_as_resolved": "17%"}}, "failed": {"Tauc gap, between like materials": "an error in a change of 29%, against a bar of 9% and 24% for predicting no change"}}, "atoms_in_the_cell": {"Ge": 19, "Se": 55, "Te": 26}, "density_g_per_cm3": 4.624, "youngs_modulus_gpa": 16.968, "mean_coordination": 2.38, "mean_bond_length_angstrom": 2.466, "formation_energy_ev_per_atom": -0.071, "refractive_index": 2.87, "tauc_gap_ev": 1.251, "bulk_modulus_gpa": 12.427, "shear_modulus_gpa": 6.668, "hse06_gap_between_levels_at_gamma_ev": 0.6, "failures": ["It gave no response to a field. The electrons didn't reach self-consistency."], "structure_from_the_learned_potential": {"cubic_cell_side_angstrom": 14.871, "positions_angstrom": {"Ge": [[12.101, 2.825, 10.814], [12.91, 11.889, 3.398], [11.814, 11.838, 0.025], [6.65, 11.752, 0.852], [6.186, 2.647, 0.31], [8.896, 7.632, 6.158], [14.612, 3.253, 6.401], [1.32, 12.094, 12.736], [3.77, 10.4, 14.466], [8.005, 10.561, 8.153], [9.762, 13.483, 2.474], [14.439, 4.103, 13.715], [1.234, 5.206, 4.0], [10.998, 5.069, 13.507], [2.233, 5.021, 0.261], [13.352, 13.949, 12.144], [9.472, 0.017, 5.814], [13.094, 0.135, 5.656], [8.765, 3.96, 1.133]], "Se": [[5.875, 9.708, 8.739], [2.893, 12.98, 8.437], [5.213, 3.606, 13.193], [11.874, 0.405, 10.809], [14.055, 0.201, 14.107], [1.63, 3.068, 4.968], [7.95, 12.973, 8.192], [3.227, 1.428, 2.57], [10.91, 7.275, 7.386], [0.363, 9.912, 13.2], [7.131, 11.804, 13.347], [12.712, 2.421, 5.209], [12.119, 11.922, 12.547], [6.801, 9.403, 1.474], [8.48, 9.959, 5.921], [3.638, 11.589, 12.404], [0.406, 6.281, 14.208], [14.099, 5.455, 7.054], [12.2, 6.991, 12.782], [12.275, 8.359, 4.1], [11.613, 3.495, 8.567], [4.214, 9.584, 3.766], [5.557, 8.769, 14.465], [11.357, 13.982, 6.916], [10.536, 11.531, 3.517], [3.987, 6.437, 9.507], [0.331, 9.516, 8.18], [4.276, 11.964, 1.296], [2.943, 5.738, 2.435], [10.845, 13.966, 0.47], [4.249, 5.593, 13.957], [6.59, 4.265, 2.029], [9.48, 10.014, 9.932], [12.383, 3.614, 14.798], [13.718, 14.091, 3.558], [4.048, 7.881, 5.548], [1.681, 9.464, 0.232], [0.291, 13.083, 10.839], [10.095, 3.629, 11.846], [1.331, 2.848, 14.709], [14.84, 1.798, 8.288], [13.97, 5.036, 2.966], [7.239, 6.172, 7.117], [10.632, 3.907, 2.622], [7.683, 13.32, 5.867], [14.162, 3.923, 11.335], [3.201, 0.732, 11.05], [9.064, 5.858, 14.602], [9.967, 0.675, 3.612], [0.185, 14.735, 6.987], [8.714, 2.0, 6.911], [13.79, 11.384, 1.261], [9.142, 7.058, 3.875], [8.444, 1.947, 14.809], [7.382, 13.373, 2.402]], "Te": [[6.362, 9.066, 11.157], [11.665, 11.051, 9.023], [6.219, 6.263, 10.77], [10.317, 8.737, 12.899], [1.257, 6.796, 6.074], [5.546, 5.846, 5.241], [1.415, 13.896, 14.609], [2.341, 7.634, 11.066], [10.25, 5.634, 9.23], [9.433, 4.631, 4.713], [5.918, 3.254, 9.392], [3.296, 3.123, 10.003], [4.617, 1.308, 6.548], [4.667, 0.582, 0.694], [5.101, 14.329, 10.004], [3.898, 14.503, 4.501], [4.345, 12.17, 6.581], [13.814, 10.141, 5.072], [13.326, 8.976, 9.818], [13.526, 7.368, 2.091], [2.323, 10.076, 9.701], [6.786, 2.449, 5.274], [8.517, 13.73, 12.403], [2.43, 10.85, 4.997], [10.311, 9.782, 0.558], [7.004, 1.019, 11.451]]}}, "structure_relaxed_by_dft": {"cubic_cell_side_angstrom": 14.807, "positions_angstrom": {"Ge": [[12.065, 2.601, 10.765], [12.631, 11.546, 3.344], [11.671, 11.494, 14.635], [6.492, 12.029, 0.986], [6.258, 2.724, 0.2], [8.658, 7.704, 6.402], [14.477, 3.098, 6.335], [1.417, 12.028, 12.898], [3.841, 10.343, 14.614], [8.209, 10.943, 8.241], [9.701, 13.439, 2.274], [14.402, 3.928, 13.684], [1.174, 5.114, 3.989], [11.009, 4.891, 13.392], [2.291, 4.926, 0.263], [13.445, 13.869, 12.187], [9.388, 0.019, 5.523], [12.974, 14.742, 5.599], [8.777, 4.061, 1.185]], "Se": [[6.159, 10.086, 9.085], [2.878, 12.928, 8.44], [5.307, 3.741, 13.011], [11.907, 0.194, 10.763], [14.007, 0.148, 14.208], [1.67, 3.008, 5.046], [7.496, 13.202, 7.765], [3.305, 1.505, 2.583], [10.575, 7.236, 7.767], [0.483, 9.811, 13.256], [7.049, 11.992, 13.448], [12.703, 2.213, 5.005], [12.369, 11.724, 12.384], [6.926, 9.804, 1.796], [8.746, 10.062, 6.115], [3.734, 11.606, 12.58], [0.445, 6.125, 14.093], [13.765, 5.268, 6.939], [12.337, 6.64, 12.481], [12.086, 8.021, 3.897], [11.454, 3.212, 8.532], [3.921, 9.576, 3.793], [5.788, 8.867, 14.756], [11.133, 13.916, 6.862], [10.221, 11.399, 3.318], [4.227, 6.35, 10.182], [0.541, 9.284, 8.251], [4.116, 12.018, 1.481], [2.943, 5.623, 2.479], [10.772, 13.664, 0.209], [4.343, 5.64, 14.088], [6.547, 4.369, 1.936], [9.89, 11.253, 9.933], [12.345, 3.473, 14.789], [13.618, 13.689, 3.561], [3.658, 7.912, 5.586], [1.751, 9.326, 0.374], [0.566, 13.133, 10.987], [10.072, 3.293, 11.885], [1.454, 2.74, 14.566], [14.682, 1.636, 8.221], [13.958, 4.8, 2.816], [6.811, 6.492, 7.336], [10.553, 4.205, 2.782], [7.595, 13.268, 5.404], [14.162, 3.618, 11.311], [2.994, 1.23, 10.325], [9.111, 5.843, 14.425], [10.15, 0.683, 3.388], [0.115, 14.478, 6.95], [8.568, 1.922, 6.727], [13.524, 10.937, 1.229], [8.752, 7.152, 4.092], [8.546, 1.99, 0.059], [7.347, 13.819, 2.236]], "Te": [[6.674, 9.285, 11.45], [12.064, 11.047, 8.669], [6.583, 6.558, 11.219], [10.485, 8.382, 12.166], [0.978, 6.681, 6.073], [5.283, 5.976, 5.38], [1.321, 13.646, 0.127], [2.625, 7.811, 11.471], [9.988, 5.271, 9.298], [9.173, 4.707, 4.815], [6.111, 3.583, 9.234], [3.63, 2.965, 8.5], [4.698, 0.798, 6.425], [4.506, 0.823, 0.469], [4.862, 14.371, 10.046], [3.769, 14.274, 4.157], [4.238, 12.031, 6.557], [13.551, 9.78, 5.006], [13.348, 8.753, 9.726], [13.527, 7.159, 1.961], [2.448, 10.031, 9.811], [6.582, 2.498, 5.217], [8.258, 14.064, 12.669], [2.18, 10.934, 4.958], [10.06, 9.44, 14.653], [6.742, 1.268, 11.43]]}}, "run_times": ["melt and quench on a learned NEP in LAMMPS, and an anneal on PET-MAD-S 1.6, 6 runs (100 atoms): 898 to 1,143 s each on 4 vCPUs (AMD EPYC).", "r²SCAN+rVV10 relaxation in VASP, 6 runs (100 atoms): 620 to 1,621 s each on 16 vCPUs (AMD EPYC, Intel Xeon).", "r²SCAN response to a field in VASP, 2 runs (100 atoms): 2,414 to 3,370 s each on 16 vCPUs (AMD EPYC, Intel Xeon).", "r²SCAN+rVV10 force constants in VASP, 2 runs (100 atoms): 547 to 558 s each on 16 vCPUs (AMD EPYC, Intel Xeon).", "r²SCAN+rVV10 elastic constants in VASP, 5 runs (100 atoms): 773 to 1,273 s each on 16 vCPUs (AMD EPYC, Intel Xeon).", "HSE06 levels in VASP, 4 runs (100 atoms): 212 to 335 s each on 16 vCPUs (AMD EPYC, Intel Xeon).", "r²SCAN optical spectrum in VASP, 4 runs (100 atoms): 642 to 953 s each on 16 vCPUs (AMD EPYC).", "r²SCAN+rVV10 elastic constants in VASP, with no result: 1,542 s on 16 vCPUs (AMD EPYC).", "r²SCAN response to a field in VASP, with no result, 2 runs: 151 to 3,711 s each on 16 vCPUs (AMD EPYC, Intel Xeon)."]}